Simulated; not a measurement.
{"formula": "YB2", "space_group": "P6/mmm", "property": "relaxed structure and ground state", "method": {"name": "MS2", "program": "VASP 6.6.1", "in_general": "The crystal is relaxed with density functional theory in VASP, a plane-wave PAW code, using MS2, a meta-GGA functional, with spin. DFT starts from a learned potential's guess (PET-MAD or PET-OMat) where that lies near the starting structure, and from the starting structure too where the guess goes far. A few collinear magnetic orders are tried wherever a moment survives, and the relaxation keeps the starting symmetry unless such an order lowers it. All this is at 0 K, for perfectly ordered crystals, without zero-point energy, spin–orbit coupling, a Hubbard U or long-range dispersion forces. VASP gives the energies, forces and stresses, and our own optimiser moves the atoms and the cell, with the stress corrected for the finite cutoff. In our tests, runs on one structure settled in states up to 0.17 eV per atom apart, and volumes were up to 8% too small."}, "values": {"volume_Å3_per_atom": 11.96, "density_g_per_cm3": 5.11, "formation_energy_eV_per_atom": -0.59, "band_gap_eV": 0.0, "magnetic_order": "none"}, "structure": {"cell": {"a": 3.275, "c": 3.862}, "sites": [["Y", "1a", 0, 0, 0], ["B", "2d", "1/3", "2/3", 0.5]], "relaxed_in": "MS2", "starting_structure": "a measured one from the Crystallography Open Database", "before_relaxation": {"space_group": "P6/mmm", "cell": {"a": 3.304, "c": 3.846}, "sites": [["Y", "1a", 0, 0, 0], ["B", "2d", "1/3", "2/3", 0.5]]}}, "measured": ["Measured at an unlisted temperature: a = 3.304 Å and c = 3.846 Å (High Temperatures-High Pressures 22, 453, 1990; COD 1510853). The relaxed volume is 1.3% smaller."], "notes_on_the_results": {"notes": ["Relaxed YB₂: space group P6/mmm, 3 atoms in the primitive cell, 11.96 Å³ per atom, 5.11 g/cm³", "Neighbours: Y has 12 B at 2.70 Å and 6 Y at 3.28 Å. B has 3 B at 1.89 Å and 6 Y at 2.70 Å.", "Formation energy: −0.590 eV per atom, from hcp Y (space group P6_3/mmc, ferromagnetic in MS2, unlike the real metal) and α-rhombohedral B (space group R-3m).", "Magnetism: no moments. No lower state came from starting with parallel spins.", "Band gap (MS2): none, so it is a metal. The density of states at the Fermi level, averaged over about 0.1 eV, is 0.30 per eV per atom."]}, "run_times": {"this_calculation": ["VASP, MS2 single point, 3 runs (3 atoms, light settings): from 22 s (800 k-points) to 57 s (800 k-points, spin-polarised) on 4 vCPUs, summing to 1.9 min.", "The learned potential PET-OMat, finite-difference Hessian to precondition DFT's relaxation, 2 runs (3 atoms): 8 to 9 s each on 4 vCPUs.", "VASP, MS2 relaxation, 2 runs (3 atoms, 3 steps): 59 s (648 k-points) and 2.5 min (3,584 k-points) on 4 vCPUs (AMD EPYC).", "VASP, MS2 single point with band energies (3 atoms, 1,440 k-points, bands at 248 k-points): 91 s on 4 vCPUs (Intel Xeon).", "Together these used 29 vCPU-minutes."]}}